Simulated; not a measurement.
{"formula": "Sr2Ge3O8", "space_group": "C2/m", "property": "point defect", "of": {"defect": "Li on Sr's site"}, "method": {"name": "DD-RSH-CAM supercell at one k-point, with the atoms held where r²SCAN left them after a search in PBEsol, and corrected for its size", "program": "VASP 6.6.1, with our DFT code for the band gap and the permittivities, and pydefect 0.10.1 for the correction", "known_error": "Four deep acceptors' levels were 0.4 to 1.2 eV deeper than measured."}, "notes": ["Charges from +3 to −1 were calculated, in a supercell of 78 atoms whose images lie 9.9 Å apart. There, at one mean-value k-point, away from Γ, VASP relaxed 14 defect structures with PBEsol, and then, with r²SCAN, the best at each charge that the defect held. A relaxation stops, often at its first step in the second functional, once it is predicted to gain under 4 meV more in the first or 8 meV in the second, and that gain is counted. One that runs out of steps may have up to 50 meV left. The size correction (after Kumagai and Oba) uses a static permittivity of 8.1 to 15.4 by axis.", "VASP then ran DD-RSH-CAM on four of the defect's structures and on the perfect cell, with the atoms held. Those are the states that were stable in r²SCAN or might become so, and the hybrid hasn't tested any other charge. The valence-band top is the perfect cell's highest level, moved by r²SCAN's step from its k-point to the true top, and the gap of 6.5 eV is DD-RSH-CAM's by our DFT code. DD-RSH-CAM's share of exact exchange falls from 100% at short range to 29% at long range, which is the inverse of the crystal's electronic permittivity, and is half way between at 0.3 Å.", "This Li has no valence electron left to give once the defect's charge is −1, so at +1 the further holes are on the host's atoms. Only the nearest neighbours are listed, so longer bonds may be left out.", "In our tests on nine oxides of Zn, Cd or main-group metals, DD-RSH-CAM's gap was always wider than the measured one, by 0.7 eV on average. So this gap may be too wide, and levels may lie nearer one edge or both than is given.", "The remaining notes are on the crystal's structure and ground state.", "The gap in r²SCAN is typically 20 to 30% too narrow, by our tests."], "caution": "Some of these results are doubtful; see the notes after them.", "structure": {"cell": {"a": 11.768, "b": 5.973, "c": 4.969, "beta": 109.83}, "sites": [["Sr", "4i", 0.2778, 0, 0.8312], ["Ge", "2a", 0, 0, 0], ["Ge", "4h", 0, 0.2639, 0.5], ["O", "4i", 0.0936, 0, 0.3969], ["O", "4i", 0.3983, 0, 0.5256], ["O", "8j", 0.0904, 0.218, 0.8828]], "relaxed_in": "r²SCAN", "starting_structure": "a calculated one from the Alexandria database"}, "values": {"host_band_gap_eV": 6.47, "stable_charges": null, "transition_levels": [{"charges": "+2/+1", "above_valence_band_eV": null, "below_conduction_band_eV": null}, {"charges": "+1/0", "above_valence_band_eV": null, "below_conduction_band_eV": null}, {"charges": "0/-1", "above_valence_band_eV": 2.3, "below_conduction_band_eV": 4.17}]}, "ground_state": {"method": "r²SCAN", "program": "our DFT code", "energy_above_hull_meV_per_atom": 51, "magnetic_order": "none"}, "notes_on_the_results": {"notes": ["The study in r²SCAN has these doubts. The closed shell at a charge of +1 came out unstable beside a stable open one, from whose structure it wasn't started. So a lower form or spin of it may have been missed, and its energy and levels aren't settled. The hybrid ran only on its structures, so a level beside a charge of +1 isn't settled here either.", "As the Fermi level rises through the gap, the defect's charge seems to go from +2 to +1, then 0, then −1. (+2/+1) isn't settled, and came out 1.99 eV above the valence-band top and 4.48 eV below the conduction-band bottom. (+1/0) isn't settled, and came out 2.22 eV above the valence-band top and 4.26 eV below the conduction-band bottom. (0/−1) lies 2.30 eV above the valence-band top and 4.17 eV below the conduction-band bottom.", "Counting from the valence-band top, the study from r²SCAN's energies, in HSE06's gap of 4.7 eV, has (+2/0) at 0.67 eV; (0/−1) at 1.19 eV. That puts (+2/0) 4.00 eV and (0/−1) 3.47 eV below HSE06's conduction-band bottom. Not all of that study's levels are settled.", "At a charge of −1, it has 3 O at 1.91 Å, where Sr had 6 O at 2.40 to 2.65 Å (of which 3 O are now 3.34 to 3.64 Å away), and lies 1.0 Å off the site. At a charge of 0, with one unpaired electron and 89% of the atoms' spin on two O, it has 3 O at 1.90 Å, where Sr had 6 O at 2.40 to 2.65 Å (of which 3 O are now 3.44 to 3.55 Å away), and lies 1.1 Å off the site. At a charge of +1, it has 3 O at 1.90 to 2.14 Å, where Sr had 6 O at 2.40 to 2.65 Å (of which 3 O are now 3.00 to 3.46 Å away), and lies 0.7 Å off the site, and one O atom has moved 1.2 Å off its site, and two O have formed a bond of 1.51 Å. At a charge of +2, with one unpaired electron and 89% of the atoms' spin on two O, it has 3 O at 1.87 to 2.10 Å, where Sr had 6 O at 2.40 to 2.65 Å (of which 3 O are now 3.18 to 3.37 Å away), and lies 0.8 Å off the site, and one O atom has moved 1.2 Å off its site, and two O have formed a bond of 1.51 Å.", "At a charge of +2, DD-RSH-CAM leaves a force of 1.5 eV/Å, net of any in the perfect cell, on an atom, so that state might gain up to some tenths of an eV by relaxing."]}, "run_times": {"this_property": ["Our DFT code, r²SCAN DFPT permittivity and Born charges with their ground state (13 atoms, 60 k-points, further k-points of its own for the field's response): 11 s on 16 vCPUs (AMD EPYC).", "Our DFT code, RPA@r²SCAN dielectric matrix at one q-point with its ground state (13 atoms, 4 k-points, 685 empty bands, 150 eV screening cutoff): 15 s on 16 vCPUs (Intel Xeon).", "Our DFT code, DD-RSH-CAM single point (13 atoms, 32 k-points): 27 s on 16 vCPUs (Intel Xeon).", "Our DFT code, DD-RSH-CAM's screened stand-in single point with band energies (13 atoms, 32 k-points, bands at 2 k-points): 33 s on 16 vCPUs (Intel Xeon).", "Our DFT code, r²SCAN single point (13 atoms, 60 k-points): 10 s on 4 vCPUs (Intel Xeon).", "Our DFT code, HSE06 single point with band energies (13 atoms, 32 k-points, bands at 2 k-points): 39 s on 16 vCPUs (Intel Xeon).", "Our DFT code, r²SCAN single point with band energies (13 atoms, 135 k-points, bands at 4 k-points): 15 s on 4 vCPUs (Intel Xeon).", "Our DFT code, r²SCAN DFPT Γ-point phonons, permittivity and Born charges with their ground state (13 atoms, 60 k-points, further k-points of its own for the field's response): 25 s on 16 vCPUs (AMD EPYC).", "pydefect, finite-size charge corrections, 17 runs: 2 s each on 4 vCPUs, summing to 34 s.", "Its runs, timed or not, include those on the perfect crystal, and the semilocal search for the defect's structures."]}}